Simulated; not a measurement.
{"series": "A molecule breaks one of a surface atom's bonds (the proton's relay: none; the surface: Ge(110), with one F on each top Ge atom; the site: 1; the bond: to F; the atom's end groups: F; the atom's bonds to the solid: 3)", "what_changes": "the etchant", "about": "These values are gathered from the members' own records, and the series may have further members that aren't given here. A pair of members is compared in the methods that have both. The methods disagree on it if two put it in opposite orders, each by more than any stated margin, and it's otherwise too close to tell if one is within that margin. Signs are counted likewise. A percentage is null where the mean size is within the margin. Agreement between methods doesn't show that they're right.", "quantities": [{"quantity": "the barrier from the lowest earlier minimum on the surface to the saddle, in eV", "methods_and_checks": ["Plane-wave PAW DFT on slabs in the DFT code, with no zero-point terms. A learned potential proposed the structures, r²SCAN+rVV10 converged them, and any other method is a single point on those. Where 17 saddles from the same search were set against experiments, mostly for small molecules on silicon and metals, r²SCAN+rVV10's energy from the gas was off by 0.38 eV on average (70% of their mean size), and too low in 16. Against seven measured activation energies of eliminations from silanes, halodisilanes and germanes in the gas, r²SCAN+rVV10 with zero-point terms was off by 0.18 eV on average (8%), and missed our mark on the changes between like reactions (0.28 eV off, or about 100% of their mean size). On those molecules ωB97M-V (7%) and CCSD(T) (5%) met our marks. The highest step of one atom's removal didn't predict the measured activation energies of eight whole etches of Si and SiO₂, and missed our mark. Three of those, all by halogens or their atoms, had a stage for which no path to a stable product was found, and the other five were off by 0.8 eV on average (about 80%). RPBE has no dispersion term, so can put a state that dispersion binds, as it does a large adsorbed molecule, far too high. The methods' agreement is therefore also counted without it."], "members": [{"member": "MeOH", "r²SCAN+rVV10": 0.61, "HSE06-D3(BJ)": 0.65, "rev-vdW-DF2": 0.46, "RPBE": 0.64, "ωB97M-V": 0.62}, {"member": "NH₃", "r²SCAN+rVV10": 0.68, "HSE06-D3(BJ)": 0.66, "rev-vdW-DF2": 0.67, "RPBE": 0.84, "ωB97M-V": 0.69}], "agreement": {"margin": 0.03, "all methods but RPBE": {"on_each_member's_sign": {"agree": 2, "disagree": 0}, "on_each_pair's_order": {"agree": 0, "disagree": 0, "too_close_to_tell": 1}}, "all methods": {"on_each_member's_sign": {"agree": 2, "disagree": 0}, "on_each_pair's_order": {"agree": 0, "disagree": 0, "too_close_to_tell": 1}}, "HSE06-D3(BJ) against r²SCAN+rVV10": {"on_each_member's_sign": {"agree": 2, "disagree": 0}, "on_each_pair's_order": {"agree": 0, "disagree": 0, "too_close_to_tell": 1}, "mean_difference": 0.01, "mean_absolute_difference_as_percent_of_the_mean_size": 4.7, "mean_absolute_difference_in_changes_between_members_as_percent_of_their_mean_size": 85.7}, "rev-vdW-DF2 against r²SCAN+rVV10": {"on_each_member's_sign": {"agree": 2, "disagree": 0}, "on_each_pair's_order": {"agree": 1, "disagree": 0}, "mean_difference": -0.08, "mean_absolute_difference_as_percent_of_the_mean_size": 12.4, "mean_absolute_difference_in_changes_between_members_as_percent_of_their_mean_size": 200.0}, "ωB97M-V against r²SCAN+rVV10": {"on_each_member's_sign": {"agree": 2, "disagree": 0}, "on_each_pair's_order": {"agree": 1, "disagree": 0}, "mean_difference": 0.01, "mean_absolute_difference_as_percent_of_the_mean_size": 1.6, "mean_absolute_difference_in_changes_between_members_as_percent_of_their_mean_size": 0.0}, "RPBE against r²SCAN+rVV10": {"on_each_member's_sign": {"agree": 2, "disagree": 0}, "on_each_pair's_order": {"agree": 1, "disagree": 0}, "mean_difference": 0.095, "mean_absolute_difference_as_percent_of_the_mean_size": 14.7, "mean_absolute_difference_in_changes_between_members_as_percent_of_their_mean_size": 185.7}}}, {"quantity": "the largest rise on the whole way from the reactants to the products, any desorption included, in eV", "methods_and_checks": ["Plane-wave PAW DFT on slabs in the DFT code, with no zero-point terms. A learned potential proposed the structures, r²SCAN+rVV10 converged them, and any other method is a single point on those. Where 17 saddles from the same search were set against experiments, mostly for small molecules on silicon and metals, r²SCAN+rVV10's energy from the gas was off by 0.38 eV on average (70% of their mean size), and too low in 16. Against seven measured activation energies of eliminations from silanes, halodisilanes and germanes in the gas, r²SCAN+rVV10 with zero-point terms was off by 0.18 eV on average (8%), and missed our mark on the changes between like reactions (0.28 eV off, or about 100% of their mean size). On those molecules ωB97M-V (7%) and CCSD(T) (5%) met our marks. The highest step of one atom's removal didn't predict the measured activation energies of eight whole etches of Si and SiO₂, and missed our mark. Three of those, all by halogens or their atoms, had a stage for which no path to a stable product was found, and the other five were off by 0.8 eV on average (about 80%). RPBE has no dispersion term, so can put a state that dispersion binds, as it does a large adsorbed molecule, far too high. The methods' agreement is therefore also counted without it."], "members": [{"member": "MeOH", "r²SCAN+rVV10": 0.72, "HSE06-D3(BJ)": 0.65, "rev-vdW-DF2": 0.6, "RPBE": 0.64, "ωB97M-V": 0.65}, {"member": "NH₃", "r²SCAN+rVV10": 1.16, "HSE06-D3(BJ)": 0.95, "rev-vdW-DF2": 1.07, "RPBE": 0.84, "ωB97M-V": 1.01}], "agreement": {"margin": 0.03, "all methods but RPBE": {"on_each_member's_sign": {"agree": 2, "disagree": 0}, "on_each_pair's_order": {"agree": 1, "disagree": 0}}, "all methods": {"on_each_member's_sign": {"agree": 2, "disagree": 0}, "on_each_pair's_order": {"agree": 1, "disagree": 0}}, "HSE06-D3(BJ) against r²SCAN+rVV10": {"on_each_member's_sign": {"agree": 2, "disagree": 0}, "on_each_pair's_order": {"agree": 1, "disagree": 0}, "mean_difference": -0.14, "mean_absolute_difference_as_percent_of_the_mean_size": 14.9, "mean_absolute_difference_in_changes_between_members_as_percent_of_their_mean_size": 31.8}, "rev-vdW-DF2 against r²SCAN+rVV10": {"on_each_member's_sign": {"agree": 2, "disagree": 0}, "on_each_pair's_order": {"agree": 1, "disagree": 0}, "mean_difference": -0.105, "mean_absolute_difference_as_percent_of_the_mean_size": 11.2, "mean_absolute_difference_in_changes_between_members_as_percent_of_their_mean_size": 6.8}, "ωB97M-V against r²SCAN+rVV10": {"on_each_member's_sign": {"agree": 2, "disagree": 0}, "on_each_pair's_order": {"agree": 1, "disagree": 0}, "mean_difference": -0.11, "mean_absolute_difference_as_percent_of_the_mean_size": 11.7, "mean_absolute_difference_in_changes_between_members_as_percent_of_their_mean_size": 18.2}, "RPBE against r²SCAN+rVV10": {"on_each_member's_sign": {"agree": 2, "disagree": 0}, "on_each_pair's_order": {"agree": 1, "disagree": 0}, "mean_difference": -0.2, "mean_absolute_difference_as_percent_of_the_mean_size": 21.3, "mean_absolute_difference_in_changes_between_members_as_percent_of_their_mean_size": 54.5}}}, {"quantity": "the saddle's energy from the gas, in eV", "methods_and_checks": ["Plane-wave PAW DFT on slabs in the DFT code, with no zero-point terms. A learned potential proposed the structures, r²SCAN+rVV10 converged them, and any other method is a single point on those. Where 17 saddles from the same search were set against experiments, mostly for small molecules on silicon and metals, r²SCAN+rVV10's energy from the gas was off by 0.38 eV on average (70% of their mean size), and too low in 16. Against seven measured activation energies of eliminations from silanes, halodisilanes and germanes in the gas, r²SCAN+rVV10 with zero-point terms was off by 0.18 eV on average (8%), and missed our mark on the changes between like reactions (0.28 eV off, or about 100% of their mean size). On those molecules ωB97M-V (7%) and CCSD(T) (5%) met our marks. The highest step of one atom's removal didn't predict the measured activation energies of eight whole etches of Si and SiO₂, and missed our mark. Three of those, all by halogens or their atoms, had a stage for which no path to a stable product was found, and the other five were off by 0.8 eV on average (about 80%). RPBE has no dispersion term, so can put a state that dispersion binds, as it does a large adsorbed molecule, far too high. The methods' agreement is therefore also counted without it."], "members": [{"member": "MeOH", "r²SCAN+rVV10": -0.16, "HSE06-D3(BJ)": 0.0, "rev-vdW-DF2": -0.21, "RPBE": 0.52, "ωB97M-V": -0.13}, {"member": "NH₃", "r²SCAN+rVV10": -0.31, "HSE06-D3(BJ)": -0.24, "rev-vdW-DF2": -0.25, "RPBE": 0.37, "ωB97M-V": -0.23}], "agreement": {"margin": 0.03, "all methods but RPBE": {"on_each_member's_sign": {"agree": 1, "disagree": 0, "too_close_to_tell": 1}, "on_each_pair's_order": {"agree": 1, "disagree": 0}}, "all methods": {"on_each_member's_sign": {"agree": 0, "disagree": 2}, "on_each_pair's_order": {"agree": 1, "disagree": 0}}, "HSE06-D3(BJ) against r²SCAN+rVV10": {"on_each_member's_sign": {"agree": 1, "disagree": 0, "too_close_to_tell": 1}, "on_each_pair's_order": {"agree": 1, "disagree": 0}, "mean_difference": 0.115, "mean_absolute_difference_as_percent_of_the_mean_size": 48.9, "mean_absolute_difference_in_changes_between_members_as_percent_of_their_mean_size": 60.0}, "rev-vdW-DF2 against r²SCAN+rVV10": {"on_each_member's_sign": {"agree": 2, "disagree": 0}, "on_each_pair's_order": {"agree": 1, "disagree": 0}, "mean_difference": 0.005, "mean_absolute_difference_as_percent_of_the_mean_size": 23.4, "mean_absolute_difference_in_changes_between_members_as_percent_of_their_mean_size": 73.3}, "ωB97M-V against r²SCAN+rVV10": {"on_each_member's_sign": {"agree": 2, "disagree": 0}, "on_each_pair's_order": {"agree": 1, "disagree": 0}, "mean_difference": 0.055, "mean_absolute_difference_as_percent_of_the_mean_size": 23.4, "mean_absolute_difference_in_changes_between_members_as_percent_of_their_mean_size": 33.3}, "RPBE against r²SCAN+rVV10": {"on_each_member's_sign": {"agree": 0, "disagree": 2}, "on_each_pair's_order": {"agree": 1, "disagree": 0}, "mean_difference": 0.68, "mean_absolute_difference_as_percent_of_the_mean_size": 289.4, "mean_absolute_difference_in_changes_between_members_as_percent_of_their_mean_size": 0.0}}}, {"quantity": "the adsorption energy, in eV", "methods_and_checks": ["Plane-wave PAW DFT on slabs in the DFT code, with no zero-point terms. A learned potential proposed the structures, r²SCAN+rVV10 converged them, and any other method is a single point on those. Where 17 saddles from the same search were set against experiments, mostly for small molecules on silicon and metals, r²SCAN+rVV10's energy from the gas was off by 0.38 eV on average (70% of their mean size), and too low in 16. Against seven measured activation energies of eliminations from silanes, halodisilanes and germanes in the gas, r²SCAN+rVV10 with zero-point terms was off by 0.18 eV on average (8%), and missed our mark on the changes between like reactions (0.28 eV off, or about 100% of their mean size). On those molecules ωB97M-V (7%) and CCSD(T) (5%) met our marks. The highest step of one atom's removal didn't predict the measured activation energies of eight whole etches of Si and SiO₂, and missed our mark. Three of those, all by halogens or their atoms, had a stage for which no path to a stable product was found, and the other five were off by 0.8 eV on average (about 80%). RPBE has no dispersion term, so can put a state that dispersion binds, as it does a large adsorbed molecule, far too high. The methods' agreement is therefore also counted without it."], "members": [{"member": "MeOH", "r²SCAN+rVV10": -0.77, "HSE06-D3(BJ)": -0.64, "rev-vdW-DF2": -0.67, "RPBE": -0.12, "ωB97M-V": -0.75}, {"member": "NH₃", "r²SCAN+rVV10": -0.99, "HSE06-D3(BJ)": -0.9, "rev-vdW-DF2": -0.92, "RPBE": -0.47, "ωB97M-V": -0.92}], "agreement": {"margin": 0.03, "all methods but RPBE": {"on_each_member's_sign": {"agree": 2, "disagree": 0}, "on_each_pair's_order": {"agree": 1, "disagree": 0}}, "all methods": {"on_each_member's_sign": {"agree": 2, "disagree": 0}, "on_each_pair's_order": {"agree": 1, "disagree": 0}}, "HSE06-D3(BJ) against r²SCAN+rVV10": {"on_each_member's_sign": {"agree": 2, "disagree": 0}, "on_each_pair's_order": {"agree": 1, "disagree": 0}, "mean_difference": 0.11, "mean_absolute_difference_as_percent_of_the_mean_size": 12.5, "mean_absolute_difference_in_changes_between_members_as_percent_of_their_mean_size": 18.2}, "rev-vdW-DF2 against r²SCAN+rVV10": {"on_each_member's_sign": {"agree": 2, "disagree": 0}, "on_each_pair's_order": {"agree": 1, "disagree": 0}, "mean_difference": 0.085, "mean_absolute_difference_as_percent_of_the_mean_size": 9.7, "mean_absolute_difference_in_changes_between_members_as_percent_of_their_mean_size": 13.6}, "ωB97M-V against r²SCAN+rVV10": {"on_each_member's_sign": {"agree": 2, "disagree": 0}, "on_each_pair's_order": {"agree": 1, "disagree": 0}, "mean_difference": 0.045, "mean_absolute_difference_as_percent_of_the_mean_size": 5.1, "mean_absolute_difference_in_changes_between_members_as_percent_of_their_mean_size": 22.7}, "RPBE against r²SCAN+rVV10": {"on_each_member's_sign": {"agree": 2, "disagree": 0}, "on_each_pair's_order": {"agree": 1, "disagree": 0}, "mean_difference": 0.585, "mean_absolute_difference_as_percent_of_the_mean_size": 66.5, "mean_absolute_difference_in_changes_between_members_as_percent_of_their_mean_size": 59.1}}}, {"quantity": "the reaction energy, in eV", "methods_and_checks": ["Plane-wave PAW DFT on slabs in the DFT code, with no zero-point terms. A learned potential proposed the structures, r²SCAN+rVV10 converged them, and any other method is a single point on those. Where 17 saddles from the same search were set against experiments, mostly for small molecules on silicon and metals, r²SCAN+rVV10's energy from the gas was off by 0.38 eV on average (70% of their mean size), and too low in 16. Against seven measured activation energies of eliminations from silanes, halodisilanes and germanes in the gas, r²SCAN+rVV10 with zero-point terms was off by 0.18 eV on average (8%), and missed our mark on the changes between like reactions (0.28 eV off, or about 100% of their mean size). On those molecules ωB97M-V (7%) and CCSD(T) (5%) met our marks. The highest step of one atom's removal didn't predict the measured activation energies of eight whole etches of Si and SiO₂, and missed our mark. Three of those, all by halogens or their atoms, had a stage for which no path to a stable product was found, and the other five were off by 0.8 eV on average (about 80%). RPBE has no dispersion term, so can put a state that dispersion binds, as it does a large adsorbed molecule, far too high. The methods' agreement is therefore also counted without it."], "members": [{"member": "MeOH", "r²SCAN+rVV10": -0.05, "HSE06-D3(BJ)": -0.09, "rev-vdW-DF2": -0.07, "RPBE": 0.22, "ωB97M-V": -0.1}, {"member": "NH₃", "note": "It's to the lowest product found. The path's own is +0.17 eV in r²SCAN+rVV10.", "r²SCAN+rVV10": 0.09, "HSE06-D3(BJ)": -0.03, "rev-vdW-DF2": 0.05, "RPBE": 0.21, "ωB97M-V": 0.04}], "agreement": {"margin": 0.03, "all methods but RPBE": {"on_each_member's_sign": {"agree": 1, "disagree": 0, "too_close_to_tell": 1}, "on_each_pair's_order": {"agree": 1, "disagree": 0}}, "all methods": {"on_each_member's_sign": {"agree": 0, "disagree": 1, "too_close_to_tell": 1}, "on_each_pair's_order": {"agree": 0, "disagree": 0, "too_close_to_tell": 1}}, "HSE06-D3(BJ) against r²SCAN+rVV10": {"on_each_member's_sign": {"agree": 1, "disagree": 0, "too_close_to_tell": 1}, "on_each_pair's_order": {"agree": 1, "disagree": 0}, "mean_difference": -0.08, "mean_absolute_difference_as_percent_of_the_mean_size": 114.3, "mean_absolute_difference_in_changes_between_members_as_percent_of_their_mean_size": 57.1}, "rev-vdW-DF2 against r²SCAN+rVV10": {"on_each_member's_sign": {"agree": 2, "disagree": 0}, "on_each_pair's_order": {"agree": 1, "disagree": 0}, "mean_difference": -0.03, "mean_absolute_difference_as_percent_of_the_mean_size": 42.9, "mean_absolute_difference_in_changes_between_members_as_percent_of_their_mean_size": 14.3}, "ωB97M-V against r²SCAN+rVV10": {"on_each_member's_sign": {"agree": 2, "disagree": 0}, "on_each_pair's_order": {"agree": 1, "disagree": 0}, "mean_difference": -0.05, "mean_absolute_difference_as_percent_of_the_mean_size": 71.4, "mean_absolute_difference_in_changes_between_members_as_percent_of_their_mean_size": 0.0}, "RPBE against r²SCAN+rVV10": {"on_each_member's_sign": {"agree": 1, "disagree": 1}, "on_each_pair's_order": {"agree": 0, "disagree": 0, "too_close_to_tell": 1}, "mean_difference": 0.195, "mean_absolute_difference_as_percent_of_the_mean_size": 278.6, "mean_absolute_difference_in_changes_between_members_as_percent_of_their_mean_size": 107.1}}}]}